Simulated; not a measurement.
{"formula": "Ba5Nb4O15", "space_group": "P-3m1", "property": "the band gap in LAK, TASK, mTASK or HLE17, semilocal stand-ins for a hybrid", "method": {"name": "a meta-GGA made for gaps, starting from the crystal as relaxed in r²SCAN", "program": "VASP 6.6.1", "settings": {"functional": "mTASK"}, "run_in": "mTASK", "in_general": "Each meta-GGA is self-consistent on the ground state's structure and magnetic order, without spin–orbit coupling. Against measured gaps, our mean signed errors for s–p semiconductors and for insulators over 4.5 eV were: TASK +0.1 and −0.5 eV, mTASK +0.4 and +0.5, LAK −0.2 and −2.4, HLE17 −0.3 and −1.7, and r²SCAN −0.6 and −2.5. All were low for oxides with empty d shells, and TASK averaged −0.7 in oxides and fluorides. VASP gives the levels, and our own scripts find the band edges. Any check in GPAW calls Libxc through a wrapper of our own for LAK and HLE17, and makes some of its PAW files afresh."}, "structure": {"cell": {"a": 5.811, "c": 11.821}, "sites": [["Ba", "1a", 0, 0, 0], ["Ba", "2d", "1/3", "2/3", 0.2083], ["Ba", "2d", "1/3", "2/3", 0.5708], ["Nb", "2c", 0, 0, 0.317], ["Nb", "2d", "1/3", "2/3", 0.8948], ["O", "3e", 0.5, 0, 0], ["O", "6i", 0.1634, 0.8366, 0.3871], ["O", "6i", 0.1696, 0.8304, 0.8082]], "relaxed_in": "r²SCAN", "starting_structure": "a measured one from the Crystallography Open Database"}, "values": {"band_gap_in_mTASK_in_eV": 3.89, "excess_of_the_least_direct_gap_over_the_band_gap_in_mTASK_in_eV": 0}, "notes_on_the_results": {"notes": ["Band gap in mTASK, by VASP, on the structure that r²SCAN gave: 3.89 eV, direct, at Γ.", "Band gap in r²SCAN itself, by our DFT code in the ground state: 3.21 eV, indirect, from A to Γ."]}, "run_times": {"this_calculation": ["VASP, mTASK ground state and band-edge search (24 atoms, 36 k-points): 11 min on 16 vCPUs (AMD EPYC)."]}}